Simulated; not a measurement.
{"material": "amorphous Hf₅₃Al₃₉Nb₈ oxide", "nominal_atomic_percent": {"Al": 13.71, "Hf": 18.63, "Nb": 2.81, "O": 64.85}, "how_its_cells_were_made": "The learned potential PET-MAD-S 1.6 cooled 6 melts of about 97 atoms (starting temperature 3600 to 4400 K) at 79 to 97 K/ps, with its pressure corrected to DFT's, to 45% of their starting temperature, and then to 300 K in a few ps. VASP, in r²SCAN+rVV10 without spin, then relaxed each glass's atoms and volume at 0 K. Springs kept the hot anions from pairing. So fast a quench leaves more disorder than a real glass has, and the composition may really crystallise or unmix.", "cell": "Number 1 of 6. One cell's values scatter about the glass's.", "atoms_in_the_cell": {"Al": 13, "Hf": 18, "Nb": 3, "O": 63}, "structure": {"method": "A learned potential's quench, last relaxed in r²SCAN+rVV10 by our DFT code.", "cubic_cell_side_angstrom": 10.466, "positions_angstrom": {"Al": [[2.26, 9.3, 3.49], [5.89, 6.61, 7.92], [6.78, 9.15, 0.83], [4.86, 3.51, 1.03], [0.66, 6.51, 9.0], [8.74, 7.27, 7.28], [2.99, 1.74, 3.07], [3.09, 9.99, 0.87], [5.65, 1.01, 2.64], [1.03, 4.05, 9.7], [1.62, 6.31, 1.5], [8.33, 4.87, 9.26], [4.53, 7.05, 0.23]], "Hf": [[8.52, 3.05, 3.93], [6.4, 9.8, 6.99], [6.66, 5.51, 5.21], [10.17, 8.6, 1.25], [1.32, 1.26, 8.6], [10.13, 1.38, 1.07], [6.52, 1.71, 9.97], [10.02, 7.36, 4.4], [8.86, 10.18, 9.03], [0.5, 0.32, 5.69], [3.76, 4.4, 8.32], [1.03, 3.67, 2.7], [8.23, 10.26, 3.82], [7.31, 6.16, 1.94], [2.35, 7.0, 6.02], [6.46, 2.87, 7.09], [1.3, 3.92, 5.75], [5.24, 8.35, 4.38]], "Nb": [[4.09, 5.35, 3.17], [4.07, 1.07, 5.94], [3.74, 9.41, 8.49]], "O": [[0.75, 7.26, 0.12], [0.69, 6.04, 5.51], [2.45, 0.35, 7.02], [8.07, 8.87, 7.65], [6.54, 9.86, 2.47], [7.76, 4.89, 3.48], [2.11, 5.48, 9.11], [4.88, 3.22, 9.75], [8.36, 1.18, 0.04], [0.78, 2.26, 6.67], [10.3, 0.13, 7.63], [6.01, 10.32, 10.27], [7.21, 1.55, 3.54], [9.64, 9.26, 5.0], [4.26, 2.72, 6.88], [8.41, 8.83, 0.12], [2.71, 8.07, 7.69], [0.22, 2.44, 9.88], [3.94, 0.76, 1.8], [4.75, 6.07, 9.22], [5.46, 5.05, 1.64], [5.9, 7.15, 6.19], [9.54, 2.97, 2.16], [9.47, 1.29, 4.73], [5.67, 4.82, 7.17], [3.92, 8.99, 3.12], [7.47, 3.37, 8.8], [5.44, 8.42, 8.3], [9.56, 10.29, 2.29], [2.25, 2.96, 4.35], [3.38, 6.5, 1.43], [4.79, 0.45, 7.95], [10.31, 3.97, 4.36], [4.46, 9.54, 5.93], [0.11, 10.25, 10.2], [6.93, 9.34, 5.06], [10.39, 7.44, 7.76], [6.1, 7.54, 0.88], [0.56, 7.23, 2.62], [3.72, 6.84, 4.61], [3.55, 3.46, 2.22], [5.04, 4.43, 4.43], [8.6, 7.71, 2.69], [2.81, 5.05, 6.59], [2.29, 3.06, 8.78], [2.13, 0.43, 4.29], [6.05, 1.19, 5.99], [2.7, 0.21, 9.69], [2.14, 5.34, 3.22], [6.05, 2.26, 1.4], [1.08, 4.67, 0.94], [7.62, 3.67, 5.74], [5.95, 6.67, 3.55], [1.47, 8.46, 4.86], [1.66, 9.45, 1.81], [8.49, 6.65, 5.61], [1.45, 1.83, 2.03], [7.66, 6.24, 8.27], [3.77, 8.64, 10.35], [7.37, 0.89, 8.08], [10.1, 4.98, 8.97], [4.51, 1.44, 4.06], [8.13, 5.28, 0.46]]}}, "density": {"method": "The volume that VASP's r²SCAN+rVV10 gave after the learned potential's quench.", "known_error": "It was 4% from the measured density (root mean square) in 45 oxide glasses and dense films.", "g_per_cm3": 7.03}, "thermal_conductivity": {"method": "Calculated by the harmonic theory of Allen and Feldman, in r²SCAN+rVV10 without spin, by our plane-wave PAW DFT code. That relaxed the cell's atoms again at its volume, to 0.003 eV/Å, and found its force constants by perturbation theory, at 500 eV and Γ. They were interpolated to 4×4×4 wavevectors, with the long-ranged forces of the Born charges. A mode's diffusivity sums its couplings to the others by the heat flux, and we gave that sum's delta function a Gaussian's standard deviation of 1.3 meV, which is four spacings of the lower half of the modes. The modes have Bose–Einstein statistics, and the structure is frozen at every temperature. Anharmonicity, the long free paths of sound waves, any electrons' heat and a film's interfaces are left out.", "known_error": "It usually reads low, and it failed its check on films. For about 55 bulk oxide glasses at room temperature, it gave a median 0.8 of the measured value, and 0.65 to 1.1 for eight in ten. About a quarter of those were measured as diffusivities, which we multiplied by our own heat capacities. For 19 oxide and nitride films the median was 0.8 too, but that range was 0.5 to 1.6, and it predicted the changes between one laboratory's films no better than assuming none. In–Zn and In–Ga–Zn oxides read 0.45 to 0.75, and no oxide of Hf or Zr could be checked. Other temperatures are nearly unchecked, and the cold values can be much lower still, as Si₃N₄'s was at 100 K.", "at_300_k_w_per_m_k": 0.871, "along_x_y_and_z_at_300_k_w_per_m_k": [0.873, 0.878, 0.863], "by_temperature_w_per_m_k": {"100 K": 0.375, "150 K": 0.55, "200 K": 0.689, "250 K": 0.794, "300 K": 0.871, "400 K": 0.971, "500 K": 1.03, "600 K": 1.06}}, "dielectric_response": {"method": "Perturbation theory in r²SCAN+rVV10 by our DFT code, on a shifted 2×2×2 mesh, with the ions' part from the harmonic modes at Γ. One soft mode can dominate that part in a cell.", "known_error": "These weren't themselves checked against measurements. In 356 oxide cells both constants were a median 2% above those of a method in VASP, whose static constant erred by about 25% against measured oxides. That one was 1.6 to 1.8 times too high for five of nine films with much La or Zr, and only 0.4 to 0.6 of the four highest measured constants, those of Nb₂O₅, SrTa₂O₆, LaLuO₃ and a bismuth borate.", "electronic_dielectric_constant": 3.93, "static_dielectric_constant": 15.1, "mean_born_charges_e": {"Al": 3.03, "Hf": 4.87, "Nb": 5.35, "O": -2.27}}, "run_times": ["r²SCAN+rVV10 relaxation, perturbation theory with a field and Allen–Feldman sums in our DFT code (97 atoms): 620 s on 16 vCPUs (AMD EPYC)."]}